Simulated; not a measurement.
{"formula": "NaInAl2Br8", "space_group": "P-3m1", "property": "effective masses", "method": {"name": "r²SCAN+rVV10 without spin–orbit coupling or phonons, as the bare bands' conductivity masses, averaged over each edge's carriers at 300 K", "program": "The DFT code and BoltzTraP2 26.3.1", "known_error": "In our tests against HSE06 with spin–orbit coupling, r²SCAN's mean masses were 8% off for the electrons of 12 semiconductors and 13% off for the holes of nine, which were mostly too light."}, "notes": ["A carrier's mass is the harmonic mean over directions.", "The distance to the next band is the least at one k-point, among the states within 0.1 eV of the edge.", "Spin–orbit coupling on its heavy atoms can change the masses markedly.", "The remaining notes are on the crystal's structure and ground state.", "The gap of a halide in r²SCAN+rVV10 is typically 25 to 35% too narrow, by our tests."], "values": {"electron_mass_mₑ": 0.47, "electron_masses_by_direction_mₑ": {"in the ab plane": 0.34, "along c": 2.4}, "electron_density_of_states_mass_mₑ": 0.68, "effective_density_of_conduction_states_at_300_K_per_cm3": 1.4e+19, "conduction_bottom_at": "A", "distance_to_the_next_conduction_band_eV": 0.35, "hole_mass_mₑ": 2.3, "hole_masses_by_direction_mₑ": {"in the ab plane": 3.2, "along c": 1.5}, "hole_density_of_states_mass_mₑ": 3.6, "effective_density_of_valence_states_at_300_K_per_cm3": 1.7e+20, "valence_top_at": "H", "distance_to_the_next_valence_band_eV": 0.71}, "structure": {"cell": {"a": 7.475, "c": 9.15}, "sites": [["Na", "1a", 0, 0, 0], ["In", "1b", 0, 0, 0.5], ["Al", "2d", "1/3", "2/3", 0.3079], ["Br", "2d", "1/3", "2/3", 0.5564], ["Br", "6i", 0.1663, 0.8337, 0.2176]], "relaxed_in": "r²SCAN+rVV10", "starting_structure": "a calculated one from the Alexandria database"}, "ground_state": {"method": "r²SCAN+rVV10", "program": "dft", "energy_above_hull_meV_per_atom": 63, "magnetic_order": "none"}, "run_times": {"this_property": ["r²SCAN+rVV10 single point with band energies (12 atoms, 18 k-points, bands at 24 k-points): 27 s on 4 vCPUs (Intel Xeon).", "r²SCAN+rVV10 single point with band energies, 5 runs (12 atoms, 18 k-points): from 5 s (bands at 147 k-points) to 18 s (bands at 320 k-points) on 16 vCPUs, summing to 43 s.", "BoltzTraP2, band interpolation and Boltzmann transport (12 atoms, 3 bands, 344 irreducible k-points): 6 s on 4 vCPUs (AMD EPYC).", "Together these used 14 vCPU-minutes."]}}